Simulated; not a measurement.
{"material": "amorphous SiO₂/largely crystalline HfO₂ with an oxide layer of 75% Al and 25% Ge", "family": "dipole layers between amorphous silica and largely crystalline hafnia", "design": {"dopant": "Ge", "codopant": "Al", "share": 75}, "added_cations_1e14_per_cm2": {"Al": 5.44, "Ge": 1.81}, "method": "Learned potentials made this structure. NEP89 quenched the two films, and PET-MAD relaxed them, and then, with every mass set to 25 u, melted the middle of the stack at 5000 K, held it at 3200 K for 4.5 ps, cooled it to 1400 K in 9 ps and then to 100 K, and relaxed it. r²SCAN at 500 eV (PAW, Γ point, dipole correction) then relaxed it for up to 12 steps, towards 0.12 eV/Å. Atoms tagged 0 stayed where the potentials put them, and those tagged 2 moved as one body. The undoped stacks' and crystalline oxides' values were calculated beforehand in the DFT code, with the same PAW files. A threshold shift is the vacuum step of a blank, which is the same stack with a layer of HfO₂, less this stack's.", "check_against_measurements": "This method missed its check: for six elements, differences between mean shifts were 0.32 V off, where 0.25 was allowed and predicting no change gives 0.44. That supports a large change's direction, and not its size. The other quantities are unchecked. Measured with Al alone, in other stacks: +40 mV for each 10¹⁴/cm² (Suarez-Segovia et al., IEEE Electron Device Letters), and +0.12 V for 0.56 nm of its oxide (Zheng et al., IEEE Transactions on Electron Devices, 2022). No measured shift was compared for Ge.", "limits": "There is no silicon channel, gate metal or fixed charge, and the layer was put at the interface by hand. The potentials have no explicit long-range electrostatics. PET-MAD's energies favour large dipoles more than r²SCAN's do, so it probably exaggerates differences between layers. The slab's free faces can set its gap. The melt's height is fixed by an assumed volume for each oxide, which the added thickness mostly repeats.", "note": "This is one small glass. Its step scatters from glass to glass by 0.6 to 1.2 V, depending on the layer, so only the mean of many is a prediction. A state's shares are as the DFT code divides it among the atoms, and another division would give other shares.", "zero_of_the_shifts": "The blank only adds HfO₂ to HfO₂, which should shift nothing, yet its vacuum step lies 0.26 ± 0.05 V from that of the stack with no layer, for an unknown cause. So the zero of these shifts is unsure by about that much, and those from the blank were mostly more negative than the measured ones.", "threshold_shift_of_all_cells_V": {"mean": 0.224, "standard_error": 0.083, "cells": 125, "mean_from_the_stack_with_no_layer": 0.476}, "r2SCAN": {"vacuum_step_hafnia_less_silica_eV": -1.597, "slab_gap_eV": 4.087, "highest_filled_state_shares": {"O": 0.95, "Si": 0.0, "Hf": 0.02, "Al": 0.02, "Ge": 0.0}, "lowest_empty_state_shares": {"O": 0.42, "Si": 0.0, "Hf": 0.56, "Al": 0.01, "Ge": 0.01}, "threshold_shift_V": 0.829, "largest_force_left_eV_per_angstrom": 0.081, "dopants": {"Al": {"effective_coordination_number": 4.26, "oxygen_bond_angstrom": 1.805, "share_of_its_oxygens_on_Si": 0.32, "share_of_its_oxygens_on_Hf": 0.64}, "Ge": {"effective_coordination_number": 4.31, "oxygen_bond_angstrom": 1.799, "share_of_its_oxygens_on_Si": 0.5, "share_of_its_oxygens_on_Hf": 0.5}}, "Si_O_Si_bridges": 43, "oxygens_on_one_Si": 11, "O_O_bonds": 0}, "structure_from_the_learned_potentials": {"cell_angstrom": [10.5, 10.5, 29.0], "elements": "O Si Si O O Si Si O O Si O O O O O O Si Si O O O O O Si O O O O O Si O O Si Si Si O O O O O Si O Si O O Si O Si O O O O O O Si Si Si O Si O Si O O O O O Si Si Si O O O O O Hf O O O O O Hf O Hf O Hf O O O O Hf O O O O O Hf O Hf Hf O Hf O O Hf Hf O O O O Hf O O Hf O O Hf Hf O Hf Hf O Hf Hf O O O Hf O O O O Hf O Hf O O Hf Hf O O O O O O O O O O O Al Ge O Ge O O O Al O O Al O Al Al Al O", "tags": "100010010110110111110011000011111010011100101100100110011100101100100111222212212121221211222221122221211212112212211212111111212112211222111111111111111111111111111", "positions_angstrom": [[1.04, 3.0, 10.948], [0.858, 0.258, 6.842], [0.683, 7.931, 6.494], [0.767, 7.976, 8.124], [5.01, 2.121, 12.76], [5.648, 7.048, 6.749], [1.409, 3.101, 6.907], [0.988, 7.654, 12.862], [6.904, 7.275, 5.696], [5.133, 2.572, 14.307], [7.826, 9.96, 11.612], [8.52, 2.298, 8.369], [5.084, 10.422, 11.623], [3.964, 3.775, 14.386], [2.857, 6.079, 8.214], [0.507, 1.188, 19.904], [3.532, 8.325, 14.334], [4.952, 1.5, 11.253], [9.062, 7.626, 11.445], [1.888, 8.913, 10.508], [10.346, 3.455, 6.649], [1.143, 9.414, 5.96], [1.668, 2.686, 15.108], [9.26, 9.241, 11.39], [4.306, 6.373, 6.093], [8.108, 4.556, 7.148], [7.948, 8.412, 7.781], [8.141, 2.042, 5.896], [6.078, 8.033, 12.03], [7.621, 2.592, 9.749], [9.804, 5.09, 11.17], [2.297, 6.469, 10.876], [5.74, 6.45, 11.86], [8.178, 8.204, 6.16], [6.314, 9.434, 11.312], [1.36, 10.481, 8.365], [1.685, 6.778, 5.966], [3.504, 1.823, 10.492], [6.288, 9.259, 9.724], [3.411, 8.266, 12.7], [8.206, 0.493, 6.45], [6.148, 6.028, 7.897], [10.063, 3.506, 11.469], [6.993, 0.261, 7.545], [8.291, 8.618, 19.209], [2.163, 7.836, 11.713], [1.627, 2.932, 8.494], [8.802, 3.104, 6.973], [9.974, 9.541, 9.96], [5.395, 8.51, 7.478], [6.852, 3.969, 9.399], [8.801, 2.667, 10.853], [4.801, 6.284, 10.483], [9.749, 0.4, 6.964], [2.838, 5.842, 6.62], [2.35, 2.93, 9.983], [8.613, 6.156, 10.921], [7.204, 5.752, 11.625], [6.639, 9.308, 8.213], [1.596, 1.596, 6.274], [3.02, 3.09, 15.842], [2.412, 4.269, 6.334], [8.824, 4.569, 16.094], [4.832, 8.876, 15.074], [9.667, 7.594, 5.971], [8.064, 9.692, 5.455], [3.361, 5.822, 9.816], [0.899, 9.18, 9.215], [7.376, 5.182, 8.465], [8.368, 6.134, 9.314], [10.015, 3.338, 13.043], [3.28, 4.242, 10.021], [4.442, 6.571, 21.734], [4.112, 8.32, 23.544], [2.963, 10.071, 23.119], [6.921, 4.821, 23.498], [3.309, 6.755, 17.846], [9.365, 8.324, 23.542], [6.963, 10.074, 21.539], [2.691, 2.517, 17.447], [0.3, 1.321, 22.012], [0.776, 5.373, 15.158], [5.556, 4.82, 22.02], [0.613, 8.227, 19.848], [2.966, 3.071, 23.116], [1.668, 4.826, 23.495], [5.645, 10.025, 17.701], [6.969, 6.565, 21.537], [2.999, 1.236, 19.54], [7.147, 10.257, 19.375], [4.439, 3.071, 21.726], [4.438, 10.074, 21.734], [9.691, 6.575, 21.729], [1.667, 1.321, 23.485], [9.364, 4.826, 23.545], [1.774, 9.963, 19.457], [3.029, 4.689, 19.416], [8.219, 6.571, 23.122], [5.554, 1.323, 22.023], [9.362, 1.317, 23.54], [8.218, 3.072, 23.127], [3.192, 4.714, 16.407], [1.714, 3.075, 21.532], [1.723, 3.067, 19.315], [4.603, 5.095, 18.114], [6.97, 3.072, 21.54], [5.126, 3.118, 18.182], [9.69, 3.075, 21.736], [2.991, 9.848, 17.567], [9.206, 8.605, 17.276], [9.684, 10.071, 21.724], [6.923, 8.321, 23.49], [6.888, 3.054, 19.352], [1.714, 10.068, 21.531], [1.718, 6.571, 21.532], [4.28, 1.296, 18.031], [7.372, 6.69, 19.407], [4.108, 1.326, 23.544], [4.485, 8.364, 18.397], [2.966, 6.57, 23.12], [2.196, 9.302, 14.746], [10.377, 3.502, 14.911], [1.815, 6.529, 19.425], [5.804, 4.893, 19.861], [0.482, 4.824, 19.935], [10.322, 9.329, 15.431], [0.305, 4.825, 22.017], [8.482, 0.189, 17.592], [1.671, 8.323, 23.489], [5.844, 8.505, 19.924], [7.422, 2.749, 17.301], [8.218, 10.07, 23.121], [6.92, 1.325, 23.499], [9.676, 4.765, 17.948], [10.456, 2.842, 18.125], [4.111, 4.817, 23.539], [0.304, 8.325, 22.014], [5.552, 8.322, 22.02], [5.845, 6.797, 18.131], [3.118, 8.373, 19.796], [8.185, 4.692, 19.296], [8.955, 6.688, 17.972], [7.586, 8.499, 16.266], [0.424, 10.19, 17.827], [10.146, 9.878, 12.634], [5.7, 1.248, 19.764], [4.3, 1.901, 15.68], [5.134, 5.941, 13.251], [9.434, 1.91, 15.55], [7.98, 1.346, 16.23], [0.494, 9.009, 13.87], [3.256, 6.818, 15.023], [1.85, 6.151, 16.269], [6.32, 1.771, 10.348], [5.715, 5.119, 16.17], [8.296, 1.482, 19.628], [6.24, 9.552, 15.897], [6.723, 0.578, 15.345], [6.59, 3.14, 14.628], [1.485, 9.45, 16.508], [1.14, 7.747, 16.862], [7.125, 4.036, 16.023], [9.789, 1.197, 18.544], [4.526, 5.423, 14.813], [1.063, 5.473, 17.768]]}, "structure_after_r2SCAN": {"cell_angstrom": [10.5, 10.5, 29.0], "elements": "O Si Si O O Si Si O O Si O O O O O O Si Si O O O O O Si O O O O O Si O O Si Si Si O O O O O Si O Si O O Si O Si O O O O O O Si Si Si O Si O Si O O O O O Si Si Si O O O O O Hf O O O O O Hf O Hf O Hf O O O O Hf O O O O O Hf O Hf Hf O Hf O O Hf Hf O O O O Hf O O Hf O O Hf Hf O Hf Hf O Hf Hf O O O Hf O O O O Hf O Hf O O Hf Hf O O O O O O O O O O O Al Ge O Ge O O O Al O O Al O Al Al Al O", "tags": "100010010110110111110011000011111010011100101100100110011100101100100111222212212121221211222221122221211212112212211212111111212112211222111111111111111111111111111", "positions_angstrom": [[1.022, 2.997, 10.926], [0.858, 0.258, 6.842], [0.683, 7.931, 6.494], [0.767, 7.976, 8.124], [4.962, 2.089, 12.56], [5.648, 7.048, 6.749], [1.409, 3.101, 6.907], [0.943, 7.608, 12.754], [6.904, 7.275, 5.696], [5.073, 2.531, 14.091], [7.795, 9.966, 11.588], [8.52, 2.298, 8.369], [5.036, 10.369, 11.501], [3.887, 3.721, 14.127], [2.857, 6.079, 8.214], [0.304, 1.234, 19.555], [3.43, 8.318, 14.169], [4.91, 1.434, 11.089], [9.047, 7.64, 11.399], [1.877, 8.903, 10.476], [10.346, 3.455, 6.649], [1.143, 9.414, 5.96], [1.588, 2.63, 14.797], [9.219, 9.255, 11.286], [4.306, 6.373, 6.093], [8.108, 4.556, 7.148], [7.948, 8.412, 7.781], [8.141, 2.042, 5.896], [6.063, 8.025, 12.054], [7.592, 2.571, 9.71], [9.79, 5.077, 11.118], [2.27, 6.415, 10.815], [5.727, 6.45, 11.795], [8.178, 8.204, 6.16], [6.298, 9.402, 11.29], [1.36, 10.481, 8.365], [1.685, 6.778, 5.966], [3.461, 1.757, 10.362], [6.326, 9.146, 9.722], [3.39, 8.255, 12.552], [8.206, 0.493, 6.45], [6.148, 6.028, 7.897], [10.026, 3.486, 11.396], [6.993, 0.261, 7.545], [8.102, 8.634, 18.921], [2.126, 7.782, 11.624], [1.627, 2.932, 8.494], [8.802, 3.104, 6.973], [9.931, 9.538, 9.863], [5.395, 8.51, 7.478], [6.852, 3.969, 9.399], [8.763, 2.636, 10.812], [4.798, 6.302, 10.418], [9.749, 0.4, 6.964], [2.838, 5.842, 6.62], [2.336, 2.918, 9.962], [8.611, 6.161, 10.889], [7.198, 5.764, 11.589], [6.639, 9.308, 8.213], [1.596, 1.596, 6.274], [2.921, 3.074, 15.537], [2.412, 4.269, 6.334], [8.701, 4.558, 15.855], [4.699, 8.821, 14.974], [9.667, 7.594, 5.971], [8.064, 9.692, 5.455], [3.365, 5.789, 9.784], [0.899, 9.18, 9.215], [7.376, 5.182, 8.465], [8.371, 6.145, 9.286], [9.89, 3.288, 12.954], [3.3, 4.209, 10.021], [4.225, 6.611, 21.38], [3.895, 8.361, 23.191], [2.747, 10.111, 22.765], [6.704, 4.861, 23.145], [3.162, 6.765, 17.524], [9.148, 8.364, 23.188], [6.747, 10.115, 21.185], [2.549, 2.548, 17.137], [0.083, 1.361, 21.658], [0.659, 5.362, 14.858], [5.34, 4.86, 21.666], [0.405, 8.279, 19.492], [2.75, 3.111, 22.762], [1.452, 4.867, 23.141], [5.526, 10.054, 17.377], [6.753, 6.605, 21.183], [2.814, 1.284, 19.223], [6.979, 10.282, 19.045], [4.223, 3.111, 21.372], [4.221, 10.114, 21.38], [9.474, 6.615, 21.375], [1.45, 1.361, 23.131], [9.147, 4.867, 23.191], [1.601, 10.027, 19.132], [2.847, 4.733, 19.111], [8.003, 6.612, 22.768], [5.338, 1.364, 21.67], [9.145, 1.357, 23.186], [8.001, 3.112, 22.773], [3.079, 4.715, 16.073], [1.497, 3.115, 21.179], [1.567, 3.116, 18.974], [4.445, 5.122, 17.82], [6.753, 3.112, 21.187], [4.951, 3.145, 17.896], [9.473, 3.115, 21.383], [2.835, 9.907, 17.262], [9.087, 8.624, 17.009], [9.467, 10.112, 21.37], [6.706, 8.361, 23.137], [6.722, 3.068, 19.021], [1.497, 10.108, 21.178], [1.502, 6.611, 21.178], [4.127, 1.318, 17.725], [7.179, 6.725, 19.081], [3.892, 1.366, 23.191], [4.317, 8.395, 18.034], [2.749, 6.61, 22.766], [2.112, 9.329, 14.533], [10.288, 3.449, 14.784], [1.632, 6.609, 19.069], [5.625, 4.95, 19.528], [0.269, 4.878, 19.588], [10.212, 9.334, 15.195], [0.088, 4.866, 21.664], [8.307, 0.179, 17.288], [1.454, 8.363, 23.135], [5.637, 8.536, 19.576], [7.238, 2.708, 16.983], [8.001, 10.111, 22.767], [6.704, 1.366, 23.146], [9.527, 4.823, 17.707], [10.32, 2.892, 17.765], [3.894, 4.857, 23.186], [0.087, 8.365, 21.66], [5.336, 8.363, 21.666], [5.69, 6.84, 17.777], [2.925, 8.404, 19.428], [7.984, 4.714, 18.972], [8.817, 6.72, 17.701], [7.494, 8.482, 15.97], [0.263, 10.237, 17.52], [10.181, 9.928, 12.44], [5.518, 1.264, 19.428], [4.214, 1.872, 15.443], [5.054, 5.91, 13.128], [9.349, 1.837, 15.386], [7.816, 1.33, 15.899], [0.441, 9.009, 13.671], [3.106, 6.811, 14.787], [1.705, 6.164, 15.971], [6.282, 1.702, 10.2], [5.594, 5.085, 15.932], [8.126, 1.522, 19.284], [6.153, 9.536, 15.629], [6.605, 0.533, 14.976], [6.529, 3.119, 14.374], [1.336, 9.485, 16.242], [1.022, 7.768, 16.628], [7.014, 4.044, 15.752], [9.618, 1.25, 18.167], [4.364, 5.38, 14.624], [0.943, 5.459, 17.45]]}, "run_times": ["melt and quench of 2 cells with the learned potential PET-MAD, 64 runs (165 atoms): 2,256 to 6,742 s each on 4 vCPUs (AMD EPYC, Intel Xeon).", "r²SCAN relaxation, 128 runs (165 atoms): 96 to 715 s each on 16 vCPUs (AMD EPYC, Intel Xeon).", "HSE06 single point, 4 runs (165 atoms): 383 to 537 s each on 16 vCPUs (AMD EPYC)."]}